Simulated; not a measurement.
{"formula": "CsGdZnS3", "space_group": "Cmcm", "property": "effective masses", "method": {"name": "r²SCAN+rVV10 without spin–orbit coupling or phonons, as the bare bands' conductivity masses, averaged over each edge's carriers at 300 K", "program": "The DFT code and BoltzTraP2 26.3.1", "known_error": "We have no test on magnets, whose masses depend strongly on the functional."}, "notes": ["A carrier's mass is the harmonic mean over directions.", "The distance to the next band is the least at one k-point, among the states within 0.1 eV of the edge.", "Spin–orbit coupling on its heavy atoms can change the masses markedly.", "The moments are held in their order, which a real crystal may have lost at 300 K. Another order, even of nearly the same energy, can halve or double a heavy mass.", "The remaining notes are on the crystal's structure and ground state.", "The gap in r²SCAN+rVV10 is typically 20 to 30% too narrow, by our tests.", "r²SCAN+rVV10 can choose the wrong magnetic order, or give one to a crystal that really has none."], "structure": {"cell": {"a": 4.021, "b": 15.247, "c": 10.623}, "sites": [["Cs", "4c", 0, 0.2613, 0.25], ["Gd", "4a", 0, 0, 0], ["Zn", "4c", 0, 0.5412, 0.25], ["S", "4c", 0, 0.9499, 0.25], ["S", "8f", 0, 0.3832, 0.5626]], "relaxed_in": "r²SCAN+rVV10", "starting_structure": "a calculated one, made by putting other elements into a structure from the Materials Project or the Crystallography Open Database and relaxing it with the learned potential PET-OMat"}, "values": {"electron_mass_mₑ": 1.4, "electron_masses_by_direction_mₑ": {"along a": 0.72, "along c": 2.2, "along b": 3.6}, "electron_density_of_states_mass_mₑ": 1.7, "effective_density_of_conduction_states_at_300_K_per_cm3": 5.3e+19, "distance_to_the_next_conduction_band_of_its_spin_eV": 0.02, "hole_mass_mₑ": 1.1, "hole_masses_by_direction_mₑ": {"along a": 0.43, "along c": 4.3, "along b": 6.5}, "hole_density_of_states_mass_mₑ": 1.9, "effective_density_of_valence_states_at_300_K_per_cm3": 6.6e+19, "distance_to_the_next_valence_band_of_its_spin_eV": 0.0}, "ground_state": {"method": "r²SCAN+rVV10", "program": "dft", "energy_above_hull_meV_per_atom": 0, "magnetic_order": "antiferromagnetic"}, "notes_on_the_results": {"notes": ["The magnetic cell is twice as large as the crystal's primitive cell. That folds the bands, so the next band can be the same one, brought from another wavevector."]}, "run_times": {"this_property": ["r²SCAN+rVV10 single point with band energies, 6 runs (24 atoms, 72 k-points, spin-polarised): from 26 s (bands at 24 k-points) to 4.7 min (bands at 320 k-points) on 16 vCPUs, summing to 14 min.", "BoltzTraP2, band interpolation and Boltzmann transport (24 atoms, 42 bands, 493 irreducible k-points): 30 s on 4 vCPUs (AMD EPYC).", "Together these used 3.9 vCPU-hours."]}}